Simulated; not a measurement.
{"formula": "CaMgSi", "space_group": "Pnma", "property": "band gap", "method": {"name": "HSE06, without phonons or spin–orbit coupling, but for the values that name the coupling", "program": "dft"}, "notes": ["The change that spin–orbit coupling makes to the gap is from HSE06 made self-consistent with it.", "Coordinates of k are in the reciprocal axes of the conventional cell."], "caution": "The crystal's structure or ground state is in some doubt; see the notes after the results.", "values": {"band_gap_eV": 0.29, "gap_type": "indirect", "valence_top_at": "Γ", "conduction_bottom_at": "zone-boundary point k = (0, 0.5, 0.5)", "least_direct_gap_eV": 0.33, "least_direct_gap_at": "Γ", "band_gap_with_spin_orbit_eV": 0.29, "least_direct_gap_with_spin_orbit_eV": 0.34}, "measured": ["Measured: band gap 0.26 eV (photoemission)."], "structure": {"cell": {"a": 7.472, "b": 4.425, "c": 8.275}, "sites": [["Ca", "4c", 0.0188, 0.25, 0.181], ["Mg", "4c", 0.1434, 0.25, 0.5638], ["Si", "4c", 0.2709, 0.25, 0.886]], "relaxed_in": "r²SCAN", "starting_structure": "a measured one from the Crystallography Open Database"}, "ground_state": {"method": "r²SCAN", "program": "dft", "energy_above_hull_meV_per_atom": 0, "band_gap_eV": 0.16, "magnetic_order": "none"}, "notes_on_the_results": {"notes": ["The remaining notes are on the crystal's structure and ground state.", "Learned potentials relaxed some other structures of this formula and put them higher, and DFT didn't calculate them, so one may still be lower."], "on_the_method": {"known_error": "In our tests on 27 semiconductors to which it gave under 1 eV, HSE06 missed the measured gap by 0.2 eV on average."}}, "run_times": {"this_property": ["HSE06 single point with band energies, 6 runs (12 atoms): from 29 s (16 k-points, bands at 2 k-points) to 2.0 min (54 k-points, bands at 2 k-points) on 16 vCPUs, summing to 7.0 min.", "r²SCAN+SOC single point with band energies (12 atoms, 54 k-points, with a search for the band edges): 3.9 min on 16 vCPUs (Intel Xeon).", "HSE06+SOC single point (12 atoms, 16 k-points): 2.5 min on 16 vCPUs (Intel Xeon).", "HSE06+SOC single point with band energies, 2 runs (12 atoms, 16 k-points, bands at 4 k-points): 4.1 to 5.0 min each on 16 vCPUs.", "Together these used 6.0 vCPU-hours."]}}